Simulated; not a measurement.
{"formula": "Mg5PdPt4", "space_group": "P4/mmm", "property": "optical response and colour of a metal", "method": {"name": "r²SCAN", "program": "dft", "known_error": "In our tests on 21 metals, its reflectance near 633 nm missed the measured one by 4 percentage points in the median, but by 19 to 28 in copper, TiN and AuAl₂, and in an earlier test by 38 in VN."}, "notes": ["The spectrum is that of independent particles, without local fields or spin–orbit coupling. The free electrons' damping isn't calculated, but taken as 0.1 eV. The transitions between bands are smeared by 0.1 eV, and their lifetimes, which would smooth peaks and dips, are left out.", "A reflectance is a flat surface's at normal incidence, and the colour is that of its mirror reflection in daylight. They and ε are means over polarisations. The film is free-standing and has that mean ε, and the sunlight is AM1.5G. The sphere is far smaller than the wavelength, and a value for a range is a mean over photon energy.", "The lowest plasmon is taken as the first energy at which ε₁ rises through zero with an ε₂ under 2, or under 5 if that zero is sharp. The strongest peak of energy loss can lie far higher. Over 8 eV ε₁ often grazes zero, so the plasmon can be many eV wide, and another zero could have counted. Its energy hasn't been tested against measurement."], "structure": {"cell": {"a": 2.997, "c": 17.231}, "sites": [["Mg", "1a", 0, 0, 0], ["Mg", "2g", 0, 0, 0.2], ["Mg", "2g", 0, 0, 0.3993], ["Pd", "1d", 0.5, 0.5, 0.5], ["Pt", "2h", 0.5, 0.5, 0.1002], ["Pt", "2h", 0.5, 0.5, 0.3006]], "relaxed_in": "r²SCAN", "starting_structure": "a calculated one from the Alexandria database"}, "values": {"unscreened_plasma_energy_of_free_electrons_eV": 7.01, "least_unscreened_plasma_energy_over_polarisations_eV": 6.58, "polarisation_of_plasmon_and_onset": "along c", "lowest_plasmon_eV": 15.68, "interband_onset_eV": null, "reflectance_percent": {"450 nm": 61, "550 nm": 61, "633 nm": 67, "650 nm": 67}, "permittivity_at_633_nm": {"ε1": -10, "ε2": 15}, "interband_ε2": {"0.5 eV": 15, "0.75 eV": 21, "1 eV": 26, "1.25 eV": 24, "1.5 eV": 21, "2 eV": 14, "3 eV": 9.2, "5 eV": 4.7}, "plasmonic_quality_−ε1/ε2_at_633_nm": 0.7, "colour_CIELAB": {"L*": 83, "a*": 3, "b*": 1, "C*": 3}, "sunlight_absorbed_by_an_opaque_piece_percent": 30, "daylight_through_a_10_nm_film_percent": 29, "width_of_hyperbolic_range_eV": 0.0, "absorption_of_a_small_sphere_in_water_um2_per_um3": {"400 to 700 nm": 19, "700 to 1350 nm": 4.3}, "mean_interband_ε2_from_800_to_2500_nm": 22}, "ground_state": {"method": "r²SCAN", "program": "dft", "energy_above_hull_meV_per_atom": 4, "magnetic_order": "none"}, "notes_on_the_results": {"notes": ["The free electrons' plasma energy is 7.01 eV (6.6 across c and 7.8 along c). The plasmon is given for light polarised along c, where the crystal conducts best. That polarisation's ε₁ first rises through zero at 6.56 eV, but with an ε₂ of 3.3 that is too damped to count as a plasmon. With such a loss a zero counts only if its width is under a fifth of its energy, and this one's width is more than that energy. The lowest zero that is sharp, or has little loss, is the plasmon at 15.68 eV.", "Up to 8 eV, the mean ε₂ of the transitions between bands has a local peak of 26 at 1.0 eV. For light polarised along c, the ε₂ of the transitions between bands is already over 1 at 0.3 eV, the lowest energy that is looked at, so no onset is given. A clear window, in which it stays under 1 just above the plasmon, is looked for only where the plasmon lies under 5 eV.", "At 633 nm, by axis, ε is −8.6 + 17i across c and −14 + 12i along c. Depending on the polarisation, it reflects 63% across c and 74% along c, a contrast of 11 points.", "The absorption of a small sphere of it in water has no strong, clear peak between 0.5 and 5 eV, but rises to 92 μm² per μm³ by 5 eV. The sphere's plasmon needs ε₁ near −3.5 and a small ε₂.", "From 7.00 eV to 7.50 eV, ε₁ is negative for one polarisation and positive for another. But to count as hyperbolic it has to be larger in size than ε₂ in both, and no such range is 0.05 eV wide. Within that stretch it comes nearest at 7.22 eV, where ε is −0.24 + 2.9i across c and 0.23 + 2.7i along c."]}, "run_times": {"this_property": ["r²SCAN single point with independent-particle optics (10 atoms, 400 k-points, 145 bands, k·p interpolation between the k-points): 2.2 min on 4 vCPUs (AMD EPYC)."]}}